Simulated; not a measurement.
{"formula": "Ag3HgBr2F6", "space_group": "C2/m", "property": "effective masses", "method": {"name": "r²SCAN without spin–orbit coupling or phonons, as the bare bands' conductivity masses, averaged over each edge's carriers at 300 K", "program": "The DFT code and BoltzTraP2 26.3.1", "known_error": "We have no test on magnets, whose masses depend strongly on the functional."}, "notes": ["A carrier's mass is the harmonic mean over directions.", "The distance to the next band is the least at one k-point, among the states within 0.1 eV of the edge.", "The moments are held in their order, which a real crystal may have lost at 300 K. Another order, even of nearly the same energy, can halve or double a heavy mass.", "The remaining notes are on the crystal's structure and ground state.", "r²SCAN can choose the wrong magnetic order, or give one to a crystal that really has none."], "caution": "Some of these results are doubtful; see the notes after them.", "structure": {"cell": {"a": 12.67, "b": 6.876, "c": 5.536, "beta": 105.96}, "sites": [["Ag", "2a", 0, 0, 0], ["Ag", "4f", 0.25, 0.25, 0.5], ["Hg", "2d", 0, 0.5, 0.5], ["Br", "4i", 0.1909, 0, 0.7781], ["F", "4i", 0.344, 0, 0.3035], ["F", "8j", 0.0901, 0.2176, 0.2459]], "relaxed_in": "r²SCAN", "starting_structure": "a calculated one from the Alexandria database"}, "values": {"electron_mass_mₑ": 1.0, "electron_masses_by_direction_mₑ": {"at 21° from [101]": 0.5, "along b": 1.1, "at 23° from [10−1]": 17}, "electron_density_of_states_mass_mₑ": 2.1, "effective_density_of_conduction_states_at_300_K_per_cm3": 7.6e+19, "distance_to_the_next_conduction_band_of_its_spin_eV": 0.06, "hole_mass_mₑ": 0.97, "hole_masses_by_direction_mₑ": {"along b": 0.57, "at 5° from c": 1.3, "at 5° from the normal to the bc plane": 1.9}, "hole_density_of_states_mass_mₑ": 0.91, "effective_density_of_valence_states_at_300_K_per_cm3": 2.2e+19, "distance_to_the_next_valence_band_of_its_spin_eV": 0.21}, "ground_state": {"method": "r²SCAN", "program": "dft", "energy_above_hull_meV_per_atom": 69, "magnetic_order": "antiferromagnetic"}, "notes_on_the_results": {"notes": ["HSE06 puts a band edge in another valley, so the masses may differ from these.", "The gap of these bands, 0.13 eV, is well under HSE06's, 1.43, so their edges may be other states than the real ones, or have other shapes.", "The magnetic cell is twice as large as the crystal's primitive cell. That folds the bands, so the next band can be the same one, brought from another wavevector.", "The remaining notes are on the crystal's structure and ground state.", "The ground state's band edges weren't searched for again with spin–orbit coupling, so its gap with that may be too wide.", "Without a U, the gap in r²SCAN of a compound with moments on an open d shell can be several times too narrow."]}, "run_times": {"this_property": ["r²SCAN single point with band energies, 6 runs (24 atoms, 240 k-points, spin-polarised): from 21 s (bands at 37 k-points) to 3.4 min (bands at 320 k-points) on 16 vCPUs, summing to 10 min.", "BoltzTraP2, band interpolation and Boltzmann transport (24 atoms, 10 bands, 610 irreducible k-points): 24 s on 4 vCPUs (AMD EPYC).", "Together these used 2.7 vCPU-hours."]}}